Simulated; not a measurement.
{"formula": "VRu2Ir6", "space_group": "C2/m", "property": "Mössbauer parameters", "of": {"nucleus": "193Ir"}, "method": {"name": "r²SCAN", "program": "dft", "known_error": "These runs use's own PAW data, which differ from the ground state's."}, "notes": ["Spin–orbit coupling is left out, which can move the gradients at and beside Ir. In our tests it moved some heavy elements' by next to nothing, and Bi's in Bi₂Se₃ by over half.", "Where the asymmetry is near 1, the signs and Vzz's axis say little."], "values": {"sites": {"Ir1": {"isomer_shift_mm_per_s": 0.62, "quadrupole_splitting_mm_per_s": 0.31, "Vzz_1e21_V_per_m2": 1.97, "asymmetry": 0.31, "Vzz_axis": "towards a neighbouring Ir"}, "Ir2": {"isomer_shift_mm_per_s": 0.51, "quadrupole_splitting_mm_per_s": 0.61, "Vzz_1e21_V_per_m2": 3.52, "asymmetry": 0.92, "Vzz_axis": "at 76° to its shortest bond (to V)"}, "Ir3": {"isomer_shift_mm_per_s": 0.6, "quadrupole_splitting_mm_per_s": -0.8, "Vzz_1e21_V_per_m2": -4.61, "asymmetry": 0.9, "Vzz_axis": "at 44° to its shortest bond (to Ru)"}}, "mean_isomer_shift_mm_per_s": 0.58}, "structure": {"cell": {"a": 11.438, "b": 3.821, "c": 6.033, "beta": 108.41}, "sites": [["V", "2a", 0, 0, 0], ["Ru", "4i", 0.4439, 0, 0.6668], ["Ir", "4i", 0.1082, 0, 0.6674], ["Ir", "4i", 0.2191, 0, 0.3304], ["Ir", "4i", 0.3389, 0, 0.0023]], "relaxed_in": "r²SCAN", "starting_structure": "a calculated one from the Alexandria database"}, "ground_state": {"method": "r²SCAN", "program": "dft", "energy_above_hull_meV_per_atom": 87, "magnetic_order": "none"}, "notes_on_the_results": {"notes": ["The parameters are for atoms at rest. Velocities are for the γ ray of 73 keV. The splitting has the sign of eQVzz, for the ground level's tabulated quadrupole moment Q of +751 mb (Stone, IAEA, INDC(NDS)-0833, 2021). A site's number counts its element's sites in the structure's order.", "By Löwdin's projections in the DFT code, Ir1's d orbitals hold 7.85 electrons, and dxy + dx²−y² − (dxz + dyz)/2 − dz² is +0.04, with z along the axis of Vzz; Ir2's d orbitals hold 7.87 electrons, and dxy + dx²−y² − (dxz + dyz)/2 − dz² is +0.03, with z along the axis of Vzz; Ir3's d orbitals hold 7.85 electrons, and dxy + dx²−y² − (dxz + dyz)/2 − dz² is +0.04, with z along the axis of Vzz. These counts move charge from anions to cations, so they compare only between sites with like neighbours, and to about 0.03 electron. A positive imbalance makes Vzz more positive, but uneven p orbitals, which aren't counted, often outweigh it.", "The isomer shift is against Ir metal, from the density at the nucleus by a straight line that is fitted to the measured shifts of 7 sites. So few sites make the known error itself unsure, and five of them are complex ions, which we calculated in salts of our own choice."]}, "run_times": {"this_property": ["r²SCAN single point with electric field gradients (9 atoms, 3,402 k-points): 91 s on 16 vCPUs (Intel Xeon).", "r²SCAN single point with electric field gradients on a coarser k-mesh as a check (9 atoms, 1,617 k-points): 1.9 min on 4 vCPUs (Intel Xeon).", "r²SCAN single point (9 atoms, 784 k-points): 23 s on 16 vCPUs (Intel Xeon).", "Together these used 38 vCPU-minutes."]}}